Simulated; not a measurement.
{"formula": "Nb6Mo5Fe", "space_group": "Immm", "property": "orbital make-up of the electronic states", "method": {"name": "r²SCAN, with Löwdin's projections of the states", "program": "our DFT code", "known_error": "In our tests on 61 crystals, our DFT code and VASP agreed within 0.05 eV on a centre and 1 point on a share nine times in ten, but another choice of orbitals often changes a share by 10 to 60% of itself, and typically moves a centre by 0.1 eV, or by 0.3 for an early metal's d and 0.7 for a metal's p."}, "notes": ["Our DFT code projects the states on free atoms' orbitals, made orthogonal by Löwdin's method, and our own script averages over energy, so counts and shares are approximate.", "A shell's centre is the mean energy of the middle 80% of its filled states, over all its element's atoms, and its marks are the means around their 10% and 90% points. Its count includes its share of the bonds, so a formally empty shell has one too.", "Energies are from the Fermi level, and states are counted down to −12 eV, or −17 for Nb 4d and Mo 4d. A shell may have gaps between its marks, so its centre is a mean and needn't be a level. Weight in a distant band can pull a mark far out, and the centre too.", "Densities of states are of both spins, and are converged to about 5%, except beside narrow peaks and in dips. Those at the Fermi level are averaged over about 0.1 eV, so beside a steep edge they take in its tail.", "The rest of the states lies in shells that aren't named, such as most elements' outer s, or in no orbital, as between the atoms. Most metals' empty p shells aren't projected on, so their neighbours' counts and shares take in part of that weight.", "The remaining notes are on the crystal's structure and ground state.", "r²SCAN puts the magnetic metals Cr, Fe and Co too low in energy beside many of their compounds, so one that has been made can seem unstable, most of all where that element is among its competing phases.", "r²SCAN can give a metal moments that are too large, or that the real one lacks, and can choose the wrong order."], "caution": "The crystal's structure or ground state is in some doubt; see the notes after the results.", "values": {"filled_shells": {"Nb 4d": {"electrons_per_atom": 4.2, "centre_eV": -2.21, "lower_mark_eV": -3.9, "upper_mark_eV": -0.6}, "Mo 4d": {"electrons_per_atom": 5.3, "centre_eV": -2.1, "lower_mark_eV": -3.8, "upper_mark_eV": -0.6}, "Fe 3d": {"electrons_per_atom": 6.7, "centre_eV": -2.19, "lower_mark_eV": -3.6, "upper_mark_eV": -0.5}}, "states_at_the_fermi_level_per_eV_per_atom": 0.58, "mean_states_per_eV_per_atom_in_ranges_from_the_fermi_level": {"−1.5 to 0 eV": 1.21, "−0.3 to 0 eV": 0.7, "0 to 0.3 eV": 0.6, "0 to 1.5 eV": 0.56}, "shares_at_the_fermi_level_percent": {"Mo 4d": 38, "Nb 4d": 33, "Fe 3d": 13, "the rest": 16}, "states_at_the_fermi_level_per_eV_per_atom_of_its_element": {"Nb 4d": 0.38, "Mo 4d": 0.53, "Fe 3d": 0.88}}, "structure": {"cell": {"a": 4.522, "b": 6.402, "c": 13.585}, "sites": [["Nb", "4g", 0, 0.2508, 0], ["Nb", "8l", 0, 0.2496, 0.3342], ["Mo", "2b", 0, 0.5, 0.5], ["Mo", "4i", 0, 0, 0.1668], ["Mo", "4j", 0.5, 0, 0.3356], ["Fe", "2c", 0.5, 0.5, 0]], "relaxed_in": "r²SCAN", "starting_structure": "a calculated one from the Alexandria database"}, "ground_state": {"method": "r²SCAN", "program": "our DFT code", "energy_above_hull_meV_per_atom": 36, "magnetic_order": "antiferromagnetic"}, "notes_on_the_results": {"notes": ["Within 1.5 eV of the Fermi level the density of states, per eV and atom and averaged over about 0.1 eV, is highest (1.69) at −0.85 eV. Within 1.5 eV of the Fermi level it is lowest (0.37) at +0.80 eV.", "The remaining notes are on the crystal's structure and ground state.", "A non-collinear magnetic order, of which none was calculated, is likely to be lower."]}, "run_times": {"this_property": ["Our DFT code, r²SCAN single point with density of states (24 atoms, 144 k-points, 1,152-point k-mesh for the density of states, spin-polarised): 3.9 min on 16 vCPUs (AMD EPYC)."]}}